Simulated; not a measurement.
{"formula": "KTl2RhCl6", "space_group": "P2_1/c", "property": "relaxed structure and formation energy", "method": {"name": "r²SCAN+rVV10", "program": "our DFT code"}, "notes": ["The values with spin–orbit coupling rest on a further run, with no atom moved. All the others leave it out. In our tests on six compounds, our DFT code and VASP differed by 0.01 eV per atom on average in the coupling's effect on the formation energy.", "The hull is built from a list of measured and predicted phases of these elements, in the same method. Most of those were relaxed by a learned potential and then loosely by DFT, which in a few left the potential's cell as it was.", "In our tests the cohesive energies of 22 transition metals missed by 0.4 eV per atom on average, and a compound carries its elements' errors in proportion.", "Without spin–orbit coupling, which lowers free atoms of Tl, Pb, Bi and Po, the cohesive energy is too high.", "A label such as Cl1 counts that element's sites, in the structure's order.", "The formation energy is relative to bcc K, hcp Tl, fcc Rh and Cl₂ molecules.", "Our list of phases has no other structure of this formula, so none was compared.", "In our tests on compounds of Rh, Ir, Pd, Pt or Au with oxygen or a halogen, the gap in r²SCAN+rVV10 was typically 30 to 50% narrower than HSE06's, which may itself be too wide."], "values": {"formation_energy_eV_per_atom": -1.317, "energy_above_hull_meV_per_atom": 33, "cohesive_energy_eV_per_atom": 3.25, "band_gap_eV": 1.74, "gap_is_direct": false, "least_direct_gap_eV": 1.9, "density_g_per_cm3": 4.67, "volume_Å3_per_atom": 27.15, "magnetic_order": "none", "formation_energy_with_spin_orbit_eV_per_atom": -1.281, "band_gap_with_spin_orbit_eV": 1.71, "least_direct_gap_with_spin_orbit_eV": 1.87, "dimensions_of_bonding": 3, "is_polar": false, "nearest_neighbours_Å": {"Rh–Cl": 2.35, "K–Cl": 2.98, "Tl–Cl": 3.14}, "neighbours": {"K": "6 Cl (2 at 2.98, 2 at 3.01 and 2 at 3.04 Å) [KCl₆ octahedron, angles 80 to 100°]", "Tl": "8 Cl at 3.14 to 3.62 Å [1 more Cl at 3.86 Å]", "Rh": "6 Cl at 2.35 Å [RhCl₆ octahedron]", "Cl1": "1 Rh at 2.35 Å, 1 K at 3.04 Å and 3 Tl (1 at 3.14, 1 at 3.33 and 1 at 3.51 Å)", "Cl2": "1 Rh at 2.35 Å, 1 K at 3.01 Å and 3 Tl (1 at 3.29, 1 at 3.30 and 1 at 3.62 Å)", "Cl3": "1 Rh at 2.35 Å, 1 K at 2.98 Å and 2 Tl at 3.16 and 3.17 Å"}, "lowest_mixture_of_other_formulas": [{"formula": "Tl3RhCl6", "space_group": "P2_1/c", "share_of_atoms": 0.667, "formation_energy_eV_per_atom": -1.133, "structure_is_by_analogy": true}, {"formula": "K3RhCl6", "space_group": "P2_1/c", "share_of_atoms": 0.333, "formation_energy_eV_per_atom": -1.784, "structure_is_from": "the Materials Project"}], "energy_above_that_mixture_meV_per_atom": 33}, "structure": {"cell": {"a": 6.766, "b": 7.785, "c": 12.154, "beta": 121.99}, "sites": [["K", "2a", 0, 0, 0], ["Tl", "4e", 0.2121, 0.0768, 0.7504], ["Rh", "2d", 0.5, 0, 0.5], ["Cl", "4e", 0.1765, 0.1539, 0.471], ["Cl", "4e", 0.2947, 0.739, 0.4504], ["Cl", "4e", 0.3705, 0.0346, 0.2801]], "relaxed_in": "r²SCAN+rVV10", "before_relaxation": {"source": "a calculated one from the Alexandria database", "space_group": "P2_1/c", "cell": {"a": 7.1, "b": 7.88, "c": 12.571, "beta": 123.33}, "sites": [["K", "2a", 0, 0, 0], ["Tl", "4e", 0.2181, 0.0636, 0.7433], ["Rh", "2d", 0.5, 0, 0.5], ["Cl", "4e", 0.1926, 0.1611, 0.4709], ["Cl", "4e", 0.2781, 0.7486, 0.4397], ["Cl", "4e", 0.3771, 0.047, 0.2849]]}}, "notes_on_the_results": {"notes": ["DFT reaches this structure both by itself and after a learned potential has taken the relaxation's first steps. No distortion of lower symmetry was looked for, except any that an order of spins or orbitals brings, so the crystal may be unstable against one.", "Through its 8 Cl, Tl shares a face with 1 Rh, edges with 4 Tl and 2 Rh, and corners with 6 Tl and 1 Rh. Through its 6 Cl, Rh shares faces with 2 Tl, edges with 4 Tl, and corners with 2 Tl. That count leaves out K.", "No moments survive from a start with parallel spins.", "The band gap is indirect, from the zone-boundary point k = (0.5, 0, 0) to Γ. The least direct gap lies at Γ. Here k is in the reciprocal axes of the conventional cell."], "on_the_method": {"known_error": "On compounds with a large volume per atom in our tests, it missed measured formation enthalpies by 0.06 eV per atom and volumes by 1.7% on average. Its competing phases and elements may have used any of our builds. Put on one zero, their energies agreed within 0.13 meV per atom in nine of ten, but about one magnetic run in fifty ended in another state."}}, "run_times": {"relaxation_and_ground_state": ["The learned potential PET-MAD, first guess at the structure, which DFT may not use (20 atoms): 15 s on 4 vCPUs (Intel Xeon).", "Our DFT code, r²SCAN+rVV10 single point, 2 runs (20 atoms, 24 k-points, spin-polarised): 14 to 20 s each on 16 vCPUs (Intel Xeon).", "Our DFT code, r²SCAN+rVV10 single point (20 atoms, 12 k-points): 14 s on 4 vCPUs (Intel Xeon).", "Our DFT code, r²SCAN+rVV10 relaxation, 3 runs (20 atoms): from 14 s (12 k-points, 5 steps) to 23 s (24 k-points, 7 steps) on 16 vCPUs (Intel Xeon), summing to 58 s.", "Our DFT code, r²SCAN+rVV10 single point with band energies, 2 runs (20 atoms, 24 k-points): 12 s (bands at 54 k-points) and 14 s (bands at 20 k-points) on 16 vCPUs (Intel Xeon).", "Our DFT code, r²SCAN+rVV10+SOC single point with band energies (20 atoms, 12 k-points, bands at 13 k-points): 18 s on 16 vCPUs (Intel Xeon).", "Together these used 38 vCPU-minutes."]}}